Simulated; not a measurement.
{"formula": "C22H18O6", "space_group": "C2", "property": "effective masses", "method": {"name": "r²SCAN+rVV10 without spin–orbit coupling or phonons, as the bare bands' conductivity masses, averaged over each edge's carriers at 300 K", "program": "The DFT code and BoltzTraP2 26.3.1"}, "notes": ["A carrier's mass is the harmonic mean over directions.", "The distance to the next band is the least at one k-point, among the states within 0.1 eV of the edge.", "A density-of-states mass gives the effective density of states at 300 K, and can lie under the conductivity mass where a band isn't parabolic.", "Values are capped at 50 mₑ. A heavier mass is only rough, and the interpolation's noise can make it far too light.", "Coordinates of k are in the reciprocal axes of the conventional cell.", "The remaining notes are on the crystal's structure and ground state.", "In a crystal of molecules, the gap in r²SCAN+rVV10 was typically 35 to 45% narrower than by G₀W₀ in our tests."], "structure": {"cell": {"a": 21.832, "b": 3.67, "c": 12.538, "beta": 124.9}, "sites": [["C", "4c", 0.0084, 0, 0.0684], ["C", "4c", 0.024, 0.1999, 0.7799], ["C", "4c", 0.0446, 0.1609, 0.9091], ["C", "4c", 0.0527, 0.1484, 0.3325], ["C", "4c", 0.072, 0.0019, 0.4458], ["C", "4c", 0.078, 0.3197, 0.7615], ["C", "4c", 0.1165, 0.2601, 0.0134], ["C", "4c", 0.149, 0.9741, 0.5604], ["C", "4c", 0.1498, 0.406, 0.8663], ["C", "4c", 0.1689, 0.3816, 0.9926], ["C", "4c", 0.2252, 0.6191, 0.3453], ["H", "4c", 0.0306, 0.8829, 0.457], ["H", "4c", 0.0631, 0.3588, 0.6637], ["H", "4c", 0.0964, 0.2475, 0.3236], ["H", "4c", 0.1315, 0.2338, 0.1114], ["H", "4c", 0.1895, 0.5012, 0.847], ["H", "4c", 0.1932, 0.7599, 0.3741], ["H", "4c", 0.2243, 0.4565, 0.0749], ["H", "4c", 0.2069, 0.337, 0.3207], ["H", "4c", 0.2195, 0.7527, 0.2623], ["O", "4c", 0.064, 0.8292, 0.1514], ["O", "4c", 0.167, 0.8221, 0.6608], ["O", "4c", 0.1986, 0.1338, 0.544]], "relaxed_in": "r²SCAN+rVV10", "starting_structure": "a measured one from the Crystallography Open Database"}, "values": {"electron_mass_mₑ": 16, "electron_masses_by_direction_mₑ": {"along b": 9.8, "along c": 11, "normal to the bc plane": "over 50"}, "electron_density_of_states_mass_mₑ": 11, "effective_density_of_conduction_states_at_300_K_per_cm3": 9.5e+20, "conduction_bottom_at": "zone-boundary point k = (1, 0, 0)", "distance_to_the_next_conduction_band_eV": 0.25, "hole_mass_mₑ": 7.0, "hole_masses_by_direction_mₑ": {"along b": 3.2, "at 6° from c": 10, "at 6° from the normal to the bc plane": "over 50"}, "hole_density_of_states_mass_mₑ": 5.6, "effective_density_of_valence_states_at_300_K_per_cm3": 3.3e+20, "valence_top_at": "zone-boundary point k = (1, 0, −0.5)", "distance_to_the_next_valence_band_eV": 0.22}, "ground_state": {"method": "r²SCAN+rVV10", "program": "dft", "energy_above_hull_meV_per_atom": 242, "magnetic_order": "none"}, "notes_on_the_results": {"notes": ["The conduction band comes within 0.02 eV of its bottom at the zone-boundary point k = (1, 0, −0.5) too.", "Electrons, whose edge lies at the zone-boundary point k = (1, 0, 0): 9.82 mₑ along b, 11.3 along c and 420 normal to the bc plane, with a harmonic mean of 15.6. Their band comes within 0.02 eV of that edge at the zone-boundary point k = (1, 0, −0.5), where the gap counts as direct. Their density-of-states mass, with all bands and valleys, is 11.3 mₑ. At the edge's own wavevector, the next band lies 0.43 eV higher. Among the states within 0.1 eV of the edge, that vertical distance falls to about 0.25 eV.", "Holes, whose edge lies at the zone-boundary point k = (1, 0, −0.5): 3.16 mₑ along b, 10.2 at 6° from c and 81 at 6° from the normal to the bc plane, with a harmonic mean of 7.03. Their density-of-states mass, with all bands and valleys, is 5.59 mₑ. At the edge's own wavevector, the next band lies 0.28 eV lower. Among the states within 0.1 eV of the edge, that vertical distance falls to about 0.22 eV.", "The remaining notes are on the crystal's structure and ground state.", "Its volume ends 6% smaller than in the measured structure from which it began. The calculation leaves out thermal and zero-point expansion."], "on_the_method": {"known_error": "We have no test on crystals of molecules or on bands as narrow as its electrons' and holes', whose masses depend strongly on the functional, and whose real carriers often hop as small polarons."}}, "run_times": {"this_property": ["r²SCAN+rVV10 single point with band energies, 4 runs (46 atoms, 24 k-points): from 15 s (bands at 43 k-points) to 80 s (bands at 320 k-points) on 16 vCPUs (AMD EPYC), summing to 3.1 min.", "BoltzTraP2, band interpolation and Boltzmann transport (46 atoms, 5 bands, 254 irreducible k-points): 2 s on 4 vCPUs (AMD EPYC).", "Together these used 50 vCPU-minutes."]}}